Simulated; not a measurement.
{"formula": "LiInAs2O7", "space_group": "C2", "property": "electric field gradients and quadrupole couplings", "method": {"name": "r²SCAN", "program": "dft", "known_error": "In our tests on 74 crystals, 83 quadrupole couplings of various elements lay typically 10% from the measured ones, and within 25% four times in five, though small ones can be far off."}, "notes": ["The gradients are for atoms at rest. Vzz is the tensor's principal value of largest size. A coupling is the size of eQVzz/h, for the isotope's tabulated quadrupole moment Q (Stone, IAEA, INDC(NDS)-0833, 2021). A site's number counts its element's sites in the structure's order.", "Spin–orbit coupling is left out, which can move the gradients at and beside In. In our tests it moved some heavy elements' by next to nothing, and Bi's in Bi₂Se₃ by over half.", "The remaining notes are on the crystal's structure and ground state.", "The gap in r²SCAN is typically 20 to 30% too narrow, by our tests."], "caution": "Some of these results are doubtful; see the notes after them.", "values": {"sites": {"Li": {"Vzz_1e21_V_per_m2": 0.139, "asymmetry": 0.88, "isotope": "7Li", "quadrupole_coupling_size_MHz": 0.135, "highest_NQR_line_MHz": 0.075}, "In": {"Vzz_1e21_V_per_m2": 3.0, "asymmetry": 0.31, "isotope": "115In", "quadrupole_coupling_size_MHz": 56.1, "highest_NQR_line_MHz": 9.27}, "As": {"Vzz_1e21_V_per_m2": 13.2, "asymmetry": 0.08, "Vzz_axis": "towards a neighbouring O", "isotope": "75As", "quadrupole_coupling_size_MHz": 99.4, "highest_NQR_line_MHz": 49.7}, "O1": {"Vzz_1e21_V_per_m2": 16.1, "asymmetry": 0.37, "isotope": "17O", "quadrupole_coupling_size_MHz": 9.97, "highest_NQR_line_MHz": 2.91}, "O2": {"Vzz_1e21_V_per_m2": 13.6, "asymmetry": 0.37, "isotope": "17O", "quadrupole_coupling_size_MHz": 8.41, "highest_NQR_line_MHz": 2.46}, "O3": {"Vzz_1e21_V_per_m2": 14.6, "asymmetry": 0.32, "isotope": "17O", "quadrupole_coupling_size_MHz": 9.06, "highest_NQR_line_MHz": 2.67}, "O4": {"Vzz_1e21_V_per_m2": 14.0, "asymmetry": 0.36, "isotope": "17O", "quadrupole_coupling_size_MHz": 8.67, "highest_NQR_line_MHz": 2.54}}}, "structure": {"cell": {"a": 6.821, "b": 8.671, "c": 4.849, "beta": 103.64}, "sites": [["Li", "2a", 0, 0, 0], ["In", "2a", 0, 0.6217, 0], ["As", "4c", 0.2196, 0.2922, 0.4081], ["O", "2b", 0, 0.2329, 0.5], ["O", "4c", 0.112, 0.8101, 0.2799], ["O", "4c", 0.1986, 0.4599, 0.2387], ["O", "4c", 0.2463, 0.1422, 0.2008]], "relaxed_in": "r²SCAN", "starting_structure": "a calculated one from the Alexandria database"}, "ground_state": {"method": "r²SCAN", "program": "dft", "energy_above_hull_meV_per_atom": 5, "magnetic_order": "none"}, "notes_on_the_results": {"notes": ["Among the atoms of As, Vzz lies along 2 different directions.", "By Löwdin's projections, As's p orbital along the axis of Vzz holds 0.65 electrons, and the two across it 0.66 each on average. These counts move charge from anions to cations, so they compare only between sites with like neighbours, and to about 0.03 electron. In our tests an imbalance of under 0.2 electron followed the gradient poorly.", "Where the asymmetry is near 1, Vzz's sign and axis say little."]}, "run_times": {"this_property": ["r²SCAN single point with electric field gradients (11 atoms, 288 k-points): 22 s on 4 vCPUs (Intel Xeon).", "r²SCAN single point (11 atoms, 288 k-points): 30 s on 4 vCPUs (Intel Xeon).", "Together these used 3.5 vCPU-minutes."]}}